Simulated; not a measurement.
{"molecule": "Ti(NMe2)(OH)", "what": "How (dimethylamido)(hydroxo)titanium ionises, takes up an electron and breaks into ions, in the gas", "formula": "C2H7NOTi", "ligands": {"NMe2": "dimethylamido", "OH": "hydroxo"}, "about": "Each species is calculated as one molecule in vacuum, in its lowest form found. Molecules are chosen to fill series, and some have never been made.", "series": ["The ions of M(NMe2)(OH), in the gas", "The ions of Ti(OH)X, in the gas", "The ions of Ti(NMe2)X, in the gas", "The ions of Ti(NMe2)ₙ(OH), in the gas", "The ions of Ti(NMe2)₂₋ₙ(OH)ₙ, in the gas", "The ions of Ti(NMe2)(OH)ₙ, in the gas", "Ions by the loss of NMe2 from M(NMe2)(OH), in the gas", "Ions by the loss of X from Ti(OH)X, in the gas", "Ions by the loss of NMe2 from Ti(NMe2)X, in the gas", "Ions by the loss of NMe2 from Ti(NMe2)(OH)ₙ, in the gas", "Ions by the loss of OH from M(NMe2)(OH), in the gas", "Ions by the loss of OH from Ti(OH)X, in the gas", "Ions by the loss of X from Ti(NMe2)X, in the gas", "Ions by the loss of OH from Ti(NMe2)ₙ(OH), in the gas", "Ions by the loss of OH from Ti(NMe2)(OH)ₙ, in the gas"], "method": {"program": "PySCF 2.15.1, with density fitting. Our own code converges most of its orbitals, by direct minimisation, moves the atoms, and does some of its sums in a faster order.", "structures": "Relaxed in ωB97X-D3(BJ) and def2-TZVP (def2-SVP on C and H past 12 atoms), with core potentials beyond Kr, and with diffuse s and p functions for an anion. Differences of its forces gave the harmonic vibrations. Hirshfeld's charges and spins rest on spherical, spin-restricted Hartree–Fock atoms in their ground configurations, with fractional fillings.", "search": "A neutral's shapes, conformers and spins were searched with the learned potential OrbMol-v2, and then with DFT. Each ion was relaxed in its likely spins, first in def2-SVP, from the neutral's structure, from forms that the potential proposed and, with up to 8 atoms, from stretched and bent ones. NMe2⁺ also started with a hydrogen moved on to the radical's N, O or S. An ion is given in the lowest form that any start reached, even if its bonds changed. Other isomers weren't searched for, and may lie lower.", "energies": "Differences of single points on those structures, with all electrons and scalar relativity (X2C), in x2c-TZVPPall with diffuse s, p and d functions (on H, x2c-TZVPall with a diffuse s). Each electronic state is the lowest found in ωB97X-D3(BJ), and the other methods start from it. Open shells are unrestricted, and so is a singlet where that was found to lower it. The main method is ωB97M-V, whose VV10 term is added after convergence, and B2GP-PLYP is a double hybrid. Each species has the spin that is lowest in ωB97M-V, unless all three other functionals put another lower. PBE0, and r²SCAN more so, tend to spread a hole or an extra electron too widely, which makes such ions too stable. An anion counts only if it holds its electron, in ωB97M-V and at its own structure, since the energy of one that doesn't depends on the basis.", "CCSD(T)": "On BHandHLYP's determinant of the same state, in x2c-QZVPPall with diffuse s to f functions (on H, x2c-TZVPPall with diffuse s and p). The empty orbitals are cut to the natural ones with fillings over about 10⁻⁴, and MP2 adds the rest. The valence is correlated, with the outer core of groups 1 to 12 and the filled d shell of groups 13 and 14. It isn't extrapolated to a complete basis.", "shared_terms": "Every method's value includes the same spin–orbit shift, from two-component X2C with Boettger's screening, in a split-valence basis, with 30% exact and 70% non-collinear Slater exchange, whose spin part is scaled where a transition metal's spin would otherwise change. In tests that scaling itself lowered a state by up to 0.14 eV (2% of an ionisation energy), and which states had it isn't recorded. The shift can also miss much of a degenerate level's lowering, which matters most in small radicals of heavy metals. Adiabatic values and thresholds are for 0 K, with the same unscaled zero-point energies. Vertical ones have none. An affinity is positive where the anion lies below the neutral.", "neutrals_whose_search_was_refined_in_PBE0-D3(BJ)_in_dft": ["Ti(OH)", "NMe2", "Ti(NMe2)", "OH"]}, "checks_against_measurements": ["On 24 measured vertical ionisation energies of transition metals' compounds (d⁰ and d¹⁰ halides and oxides, metallocenes and two carbonyls), ωB97M-V is off by a mean of 0.22 eV (2.3%), which passes the limit of 5% that was set beforehand, as do its trends. It had no case like this one, so this counts as unchecked.", "On 23 measured adiabatic ionisation energies of transition metals' compounds (small oxides, carbonyls, Cp compounds and three monofluorides), ωB97M-V is off by a mean of 0.22 eV (2.9%), which passes the limit of 5% that was set beforehand, as do its trends. It had no case like this one, so this counts as unchecked.", "On 36 measured adiabatic electron affinities of transition metals' compounds (mostly oxides and carbonyls, with only two halides), ωB97M-V is off by a mean of 0.20 eV (9.8%), which passes the limit of 12% that was set beforehand, as do its trends. It had no case like this one, so this counts as unchecked.", "On 14 measured vertical detachment energies (two thirds of them of metal halides' closed-shell anions), ωB97M-V is off by a mean of 0.13 eV (2.7%), but that is too few to judge. It gave no value for 1 more. Its mean signed error is -2.0%, and its largest is 0.22 eV. Its differences between related molecules are 17% off, and 5 of the 5 that are clearly not zero have the right sign. The other methods' mean errors are PBE0-D3(BJ) 11.1% on 14, r²SCAN-D4 15.0% on 14, B2GP-PLYP-D3(BJ) 5.4% on 14, CCSD(T) 1.2% on 14.", "On 16 measured thresholds of dissociative ionisation (of halomethanes, three hydrides and three carbonyls), ωB97M-V is off by a mean of 0.25 eV (2.1%), which passes the limit of 3% that was set beforehand, as do its trends. It had no case like this one, so this counts as unchecked.", "Vertical affinities and the other thresholds have no check of their own."], "check_of_the_search": "120 of these molecules, of up to 25 atoms, were drawn at random and calculated again from other starts, with twice the search. Of 63 main-group ones, 59 kept their ionisation energies and adiabatic affinity within 0.05 eV (about 0.5% of an ionisation energy), and in 1 a value changed by over 0.2 eV or only one search found the ion. Of 57 with a transition metal, 54 kept their ionisation energies and adiabatic affinity within 0.05 eV (about 0.5% of an ionisation energy), and in none a value changed by over 0.2 eV or only one search found the ion.", "check_in_a_second_code": "Psi4 1.11 repeated ωB97M-V's single points for 56 small molecules drawn at random, from its own first guess and with no search for the electronic state. Of 99 adiabatic ionisation energies and affinities, 88 agree within 0.02 eV (about 0.2% of an ionisation energy, or 1% of an affinity), and 9 differ by over 0.1 eV. In 8 of those Psi4's total energies are the higher, as they would be if it stopped in a higher state. The median difference is 0.3 meV. ", "doubts": ["Some of these results are doubtful; see the notes after them."], "ionisation": {"vertical_ionisation_energy": {"eV": {"ωB97M-V": 6.27, "PBE0-D3(BJ)": 6.3, "r²SCAN-D4": 6.31, "B2GP-PLYP-D3(BJ)": 6.24, "CCSD(T)": 6.3}, "agreement": "They agree on its sign, and span 0.07 eV (1% of ωB97M-V's).", "of_which_eV": {"spin–orbit": 0.0}}, "adiabatic_ionisation_energy": {"eV": {"ωB97M-V": 6.12, "PBE0-D3(BJ)": 6.14, "r²SCAN-D4": 6.14, "B2GP-PLYP-D3(BJ)": 6.09, "CCSD(T)": 6.14}, "agreement": "They agree on its sign, and span 0.05 eV (1% of ωB97M-V's).", "of_which_eV": {"zero-point": 0.03, "spin–orbit": 0.0}}, "the_ion's_relaxation_from_the_neutral's_structure_in_ωB97M-V_eV": -0.18, "the_orbital_that_is_emptied_in_ωB97M-V": {"percent_on": {"Ti 3d": 49, "Ti 4s": 45, "beyond the free atoms' filled and partly filled shells": 4}, "rms_radius_Å": 1.6, "without_that_electron_it_is_a": "doublet"}}, "attachment": {"vertical_electron_affinity": {"eV": {"ωB97M-V": 0.3, "PBE0-D3(BJ)": 0.19, "r²SCAN-D4": 0.16, "B2GP-PLYP-D3(BJ)": 0.13, "CCSD(T)": 0.37}, "agreement": "They agree on its sign, and span 0.24 eV (80% of ωB97M-V's).", "of_which_eV": {"spin–orbit": 0.0}}, "adiabatic_electron_affinity": {"eV": {"ωB97M-V": 0.43, "PBE0-D3(BJ)": 0.28, "r²SCAN-D4": 0.23, "B2GP-PLYP-D3(BJ)": 0.24, "CCSD(T)": 0.48}, "agreement": "They agree on its sign, and span 0.25 eV (58% of ωB97M-V's).", "of_which_eV": {"zero-point": 0.04, "spin–orbit": 0.0}}, "anion's_vertical_detachment_energy": {"eV": {"ωB97M-V": 0.45, "PBE0-D3(BJ)": 0.31, "r²SCAN-D4": 0.27, "B2GP-PLYP-D3(BJ)": 0.27, "CCSD(T)": 0.52}, "agreement": "They agree on its sign, and span 0.25 eV (56% of ωB97M-V's).", "of_which_eV": {"spin–orbit": 0.0}}, "the_ion's_relaxation_from_the_neutral's_structure_in_ωB97M-V_eV": -0.09, "the_extra_electron's_orbital_in_the_relaxed_anion_in_ωB97M-V": {"percent_on": {"Ti 4s": 59, "Ti 3d": 24, "beyond the free atoms' filled and partly filled shells": 14}, "rms_radius_Å": 2.7, "without_that_electron_it_is_a": "triplet"}}, "breaking": {"a_threshold_is": "The least energy that an electron has to bring, for two parts at rest in their lowest forms. An ion can appear later than that, since no barrier or rate of breaking is calculated, and attachment happens only at the molecule's resonances, which aren't calculated either. A negative threshold means that the step gives out energy. To break a bond into neutrals or an ion pair, an electron usually has to excite the molecule first, which can take several eV more than the energy given. Only the breaks that are listed were calculated, and another, such as one within a ligand or the loss of H2 or HX, may need less.", "breaks": [{"parts": [{"species": "Ti(OH)", "name": "hydroxotitanium", "spins": {"Ti(OH)": "quartet", "Ti(OH)⁺": "triplet", "Ti(OH)⁻": "triplet"}, "in_ωB97M-V_eV": {"adiabatic ionisation energy": 6.35, "adiabatic electron affinity": 0.8}}, {"species": "NMe2", "name": "dimethylaminyl radical", "spins": {"NMe2": "doublet", "NMe2⁺": "singlet", "NMe2⁻": "singlet"}, "in_ωB97M-V_eV": {"adiabatic ionisation energy, to NMe2⁺ (rearranged)": 5.76, "adiabatic electron affinity": 0.47}, "notes": ["NMe2⁺ has 1 stretched or broken C–H bond (1.97 Å) and 1 new N–H contact at a bonding distance (1.02 Å).", "In the search's def2-SVP, the lowest form with the neutral's bonds is a triplet 3.2 eV higher, which may not be a minimum."]}], "thresholds": [{"bond dissociation energy at 0 K": "Ti(NMe2)(OH) → Ti(OH) + NMe2", "eV": {"ωB97M-V": 3.54, "PBE0-D3(BJ)": 3.49, "r²SCAN-D4": 3.53, "B2GP-PLYP-D3(BJ)": 3.7, "CCSD(T)": 3.9}, "agreement": "They agree on its sign, and span 0.41 eV (12% of ωB97M-V's).", "of_which_eV": {"zero-point": -0.13, "spin–orbit": 0.0}}, {"dissociative ionisation": "e⁻ + Ti(NMe2)(OH) → Ti(OH)⁺ + NMe2 + 2 e⁻", "eV": {"ωB97M-V": 9.88, "PBE0-D3(BJ)": 9.93, "r²SCAN-D4": 9.96, "B2GP-PLYP-D3(BJ)": 10.13, "CCSD(T)": 10.37}, "agreement": "They agree on its sign, and span 0.49 eV (5% of ωB97M-V's).", "of_which_eV": {"zero-point": -0.13, "spin–orbit": 0.0}, "dissociation_energy_of_Ti(NMe2)(OH)⁺_into_these_in_ωB97M-V_eV": 3.76}, {"dissociative ionisation": "e⁻ + Ti(NMe2)(OH) → Ti(OH) + NMe2⁺ (rearranged) + 2 e⁻", "eV": {"ωB97M-V": 9.29, "PBE0-D3(BJ)": 9.38, "r²SCAN-D4": 9.53, "B2GP-PLYP-D3(BJ)": 9.43, "CCSD(T)": 9.63}, "agreement": "They agree on its sign, and span 0.34 eV (4% of ωB97M-V's).", "of_which_eV": {"zero-point": 0.02, "spin–orbit": 0.0}, "dissociation_energy_of_Ti(NMe2)(OH)⁺_into_these_in_ωB97M-V_eV": 3.17}, {"dissociative attachment": "e⁻ + Ti(NMe2)(OH) → Ti(OH)⁻ + NMe2", "eV": {"ωB97M-V": 2.74, "PBE0-D3(BJ)": 2.85, "r²SCAN-D4": 2.95, "B2GP-PLYP-D3(BJ)": 2.96, "CCSD(T)": 2.98}, "agreement": "They agree on its sign, and span 0.24 eV (9% of ωB97M-V's).", "of_which_eV": {"zero-point": -0.14, "spin–orbit": 0.0}, "dissociation_energy_of_Ti(NMe2)(OH)⁻_into_these_in_ωB97M-V_eV": 3.17}, {"dissociative attachment": "e⁻ + Ti(NMe2)(OH) → Ti(OH) + NMe2⁻", "eV": {"ωB97M-V": 3.07, "PBE0-D3(BJ)": 3.09, "r²SCAN-D4": 3.13, "B2GP-PLYP-D3(BJ)": 3.24, "CCSD(T)": 3.39}, "agreement": "They agree on its sign, and span 0.32 eV (10% of ωB97M-V's).", "of_which_eV": {"zero-point": -0.2, "spin–orbit": 0.0}, "dissociation_energy_of_Ti(NMe2)(OH)⁻_into_these_in_ωB97M-V_eV": 3.5}, {"ion pair": "e⁻ + Ti(NMe2)(OH) → Ti(OH)⁻ + NMe2⁺ (rearranged) + e⁻", "eV": {"ωB97M-V": 8.49, "PBE0-D3(BJ)": 8.74, "r²SCAN-D4": 8.94, "B2GP-PLYP-D3(BJ)": 8.69, "CCSD(T)": 8.72}, "agreement": "They agree on its sign, and span 0.45 eV (5% of ωB97M-V's).", "of_which_eV": {"zero-point": 0.01, "spin–orbit": 0.0}}]}, {"parts": [{"species": "Ti(NMe2)", "name": "(dimethylamido)titanium", "spins": {"Ti(NMe2)": "quartet", "Ti(NMe2)⁺": "triplet", "Ti(NMe2)⁻": "triplet"}, "in_ωB97M-V_eV": {"adiabatic ionisation energy": 5.81, "adiabatic electron affinity": 0.77}}, {"species": "OH", "name": "hydroxyl radical", "spins": {"OH": "doublet", "OH⁺": "triplet", "OH⁻": "singlet"}, "in_ωB97M-V_eV": {"adiabatic ionisation energy": 12.98, "adiabatic electron affinity": 1.7}}], "thresholds": [{"bond dissociation energy at 0 K": "Ti(NMe2)(OH) → Ti(NMe2) + OH", "eV": {"ωB97M-V": 5.22, "PBE0-D3(BJ)": 5.09, "r²SCAN-D4": 5.2, "B2GP-PLYP-D3(BJ)": 5.31, "CCSD(T)": 5.45}, "agreement": "They agree on its sign, and span 0.36 eV (7% of ωB97M-V's).", "of_which_eV": {"zero-point": -0.12, "spin–orbit": 0.0}}, {"dissociative ionisation": "e⁻ + Ti(NMe2)(OH) → Ti(NMe2)⁺ + OH + 2 e⁻", "eV": {"ωB97M-V": 11.03, "PBE0-D3(BJ)": 10.99, "r²SCAN-D4": 11.06, "B2GP-PLYP-D3(BJ)": 11.2, "CCSD(T)": 11.36}, "agreement": "They agree on its sign, and span 0.37 eV (3% of ωB97M-V's).", "of_which_eV": {"zero-point": -0.1, "spin–orbit": 0.0}, "dissociation_energy_of_Ti(NMe2)(OH)⁺_into_these_in_ωB97M-V_eV": 4.91}, {"dissociative ionisation": "e⁻ + Ti(NMe2)(OH) → Ti(NMe2) + OH⁺ + 2 e⁻", "eV": {"ωB97M-V": 18.2, "PBE0-D3(BJ)": 18.05, "r²SCAN-D4": 18.2, "B2GP-PLYP-D3(BJ)": 18.24, "CCSD(T)": 18.37}, "agreement": "They agree on its sign, and span 0.32 eV (2% of ωB97M-V's).", "of_which_eV": {"zero-point": -0.16, "spin–orbit": 0.0}, "dissociation_energy_of_Ti(NMe2)(OH)⁺_into_these_in_ωB97M-V_eV": 12.08}, {"dissociative attachment": "e⁻ + Ti(NMe2)(OH) → Ti(NMe2)⁻ + OH", "eV": {"ωB97M-V": 4.45, "PBE0-D3(BJ)": 4.53, "r²SCAN-D4": 4.72, "B2GP-PLYP-D3(BJ)": 4.63, "CCSD(T)": 4.58}, "agreement": "They agree on its sign, and span 0.27 eV (6% of ωB97M-V's).", "of_which_eV": {"zero-point": -0.14, "spin–orbit": 0.0}, "dissociation_energy_of_Ti(NMe2)(OH)⁻_into_these_in_ωB97M-V_eV": 4.89}, {"dissociative attachment": "e⁻ + Ti(NMe2)(OH) → Ti(NMe2) + OH⁻", "eV": {"ωB97M-V": 3.52, "PBE0-D3(BJ)": 3.51, "r²SCAN-D4": 3.59, "B2GP-PLYP-D3(BJ)": 3.57, "CCSD(T)": 3.67}, "agreement": "They agree on its sign, and span 0.16 eV (5% of ωB97M-V's).", "of_which_eV": {"zero-point": -0.11, "spin–orbit": 0.0}, "dissociation_energy_of_Ti(NMe2)(OH)⁻_into_these_in_ωB97M-V_eV": 3.95}, {"ion pair": "e⁻ + Ti(NMe2)(OH) → Ti(NMe2)⁺ + OH⁻ + e⁻", "eV": {"ωB97M-V": 9.33, "PBE0-D3(BJ)": 9.41, "r²SCAN-D4": 9.45, "B2GP-PLYP-D3(BJ)": 9.46, "CCSD(T)": 9.58}, "agreement": "They agree on its sign, and span 0.25 eV (3% of ωB97M-V's).", "of_which_eV": {"zero-point": -0.1, "spin–orbit": 0.0}}]}], "notes": ["In ωB97M-V the lowest dissociative ionisation here is e⁻ + Ti(NMe2)(OH) → Ti(OH) + NMe2⁺ (rearranged) + 2 e⁻, at 9.29 eV. It's the lowest in the other methods too.", "Of the thresholds given, the lowest whose ion keeps its own bonds is e⁻ + Ti(NMe2)(OH) → Ti(OH)⁺ + NMe2 + 2 e⁻, at 9.88 eV.", "In ωB97M-V the lowest dissociative attachment here is e⁻ + Ti(NMe2)(OH) → Ti(OH)⁻ + NMe2, at 2.74 eV. It's the lowest in the other methods too."]}, "structures": [{"species": "Ti(NMe2)(OH)", "spin": "triplet", "⟨S²⟩_in_ωB97M-V": 2.0, "spins_relaxed": ["singlet", "triplet"], "electronic_energies_of_other_low_spins_over_this_one_eV": {"singlet": {"ωB97M-V": 0.3, "PBE0-D3(BJ)": 0.38, "r²SCAN-D4": 0.37, "B2GP-PLYP-D3(BJ)": 0.4, "note": "This is a mixture of spins (⟨S²⟩ is 0.98 in ωB97M-V), so the pure singlet's gap may differ much. It's probably about twice as large."}}, "starts_relaxed": {"by the learned potential": 66, "by DFT": 2}, "in_ωB97X-D3(BJ)": {"parts": [{"part": "Ti", "count": 1, "Hirshfeld_charge_e": 0.42, "Hirshfeld_spin": 1.91}, {"part": "NMe2", "count": 1, "distances_Å": {"Ti–N": 1.909}, "Hirshfeld_charge_e": -0.17, "Hirshfeld_spin": 0.06}, {"part": "OH", "count": 1, "distances_Å": {"Ti–O": 1.83}, "Hirshfeld_charge_e": -0.25, "Hirshfeld_spin": 0.02}], "angles_degrees": {"N–Ti–O": [141]}, "zero_point_energy_eV": 2.557, "atoms_Å": "Ti 0.000 0.000 0.000; C -0.449 1.201 -2.315; N 0.607 0.367 -1.773; C 1.682 0.130 -2.701; H -0.943 0.750 -3.187; H -1.247 1.358 -1.560; H -0.098 2.204 -2.597; H 2.442 -0.501 -2.237; H 2.164 1.068 -3.015; H 1.329 -0.377 -3.612; O 0.496 -0.888 1.521; H 1.041 -1.423 2.091"}}, {"species": "Ti(NMe2)(OH)⁺", "spin": "doublet", "⟨S²⟩_in_ωB97M-V": 0.76, "spins_relaxed": ["doublet", "quartet"], "starts_relaxed": {"by the learned potential": 28, "by DFT": 3}, "in_ωB97X-D3(BJ)": {"parts": [{"part": "Ti", "count": 1, "Hirshfeld_charge_e": 0.93, "Hirshfeld_spin": 1.02}, {"part": "NMe2", "count": 1, "distances_Å": {"Ti–N": 1.817}, "Hirshfeld_charge_e": 0.18, "Hirshfeld_spin": -0.02}, {"part": "OH", "count": 1, "distances_Å": {"Ti–O": 1.761}, "Hirshfeld_charge_e": -0.11, "Hirshfeld_spin": 0.01}], "angles_degrees": {"N–Ti–O": [125]}, "zero_point_energy_eV": 2.59, "atoms_Å": "Ti 0.000 0.000 0.000; C -0.413 1.124 -2.201; N 0.653 0.284 -1.671; C 1.760 -0.007 -2.566; H -0.923 0.666 -3.053; H -1.209 1.279 -1.425; H -0.065 2.127 -2.464; H 2.483 -0.639 -2.052; H 2.253 0.920 -2.874; H 1.401 -0.528 -3.458; O 0.797 -0.958 1.244; H 1.125 -1.451 1.998"}}, {"species": "Ti(NMe2)(OH)⁻", "spin": "doublet", "⟨S²⟩_in_ωB97M-V": 0.81, "spins_relaxed": ["doublet", "quartet"], "electronic_energies_of_other_low_spins_over_this_one_eV": {"quartet": {"ωB97M-V": 0.46, "PBE0-D3(BJ)": 0.24, "r²SCAN-D4": 0.21, "B2GP-PLYP-D3(BJ)": 0.37}}, "starts_relaxed": {"by the learned potential": 48, "by DFT": 5}, "in_ωB97X-D3(BJ)": {"parts": [{"part": "Ti", "count": 1, "Hirshfeld_charge_e": -0.22, "Hirshfeld_spin": 1.05}, {"part": "NMe2", "count": 1, "distances_Å": {"Ti–N": 1.969}, "Hirshfeld_charge_e": -0.45, "Hirshfeld_spin": -0.04}, {"part": "OH", "count": 1, "distances_Å": {"Ti–O": 1.864}, "Hirshfeld_charge_e": -0.33, "Hirshfeld_spin": -0.01}], "angles_degrees": {"N–Ti–O": [143]}, "zero_point_energy_eV": 2.517, "atoms_Å": "Ti 0.000 0.000 0.000; C 2.205 -1.858 0.669; N 1.767 -0.484 0.722; C 2.757 0.355 1.337; H 1.444 -2.490 0.197; H 3.137 -1.976 0.086; H 2.396 -2.274 1.676; H 3.716 0.345 0.784; H 2.986 0.043 2.374; H 2.408 1.392 1.373; O -1.151 1.444 -0.254; H -1.268 2.382 -0.135"}}], "notes_on_the_results": {"doubts": ["ωB97M-V is 0.49 eV from CCSD(T) for e⁻ + Ti(NMe2)(OH) → Ti(OH)⁺ + NMe2 + 2 e⁻ (and over 0.35 eV for 1 more threshold), so the main value is unsure.", "In the reference determinant of CCSD(T), Ti(NMe2)(OH)⁻ is a mixture of spins (⟨S²⟩ is 1.08, against 0.75 for a pure doublet), which makes CCSD(T) and B2GP-PLYP-D3(BJ) less sure.", "The doublet of Ti(OH) lies too close to its quartet to be sure of its spin.", "In PBE0-D3(BJ) and r²SCAN-D4, Ti(OH)⁺ slid away from the electronic state that it started in.", "The doublet of Ti(NMe2) lies too close to its quartet to be sure of its spin.", "In B2GP-PLYP-D3(BJ), Ti(NMe2)⁺ slid away from the electronic state that it started in.", "In the reference determinant of CCSD(T), Ti(NMe2)(OH)⁻ at the neutral's structure is a mixture of spins (⟨S²⟩ is 1.17, against 0.75 for a pure doublet), which makes CCSD(T) and B2GP-PLYP-D3(BJ) less sure."]}, "run_times": ["search over shapes, conformers and spins, with the learned potential OrbMol-v2 (12 atoms): 81 s on 4 vCPUs (AMD EPYC).", "ωB97X-D3(BJ) relaxations of a neutral species, with its vibrations, and its single points in four functionals and with spin–orbit coupling, and its ions at that structure, its Hartree–Fock orbitals and its dipole in small fields, in PySCF, 5 runs (2 to 12 atoms): 21 to 3,957 s each on 4 vCPUs (AMD EPYC).", "CCSD(T) in a quadruple-zeta basis, in PySCF, 6 runs (12 atoms): 1,052 to 2,085 s each on 16 vCPUs (AMD EPYC).", "search over the ions' shapes, conformers and spins, with the learned potential OrbMol-v2, 4 runs (3 to 12 atoms): 28 to 78 s each on 4 vCPUs (AMD EPYC).", "ωB97X-D3(BJ) relaxations of a cation, with its vibrations, and its single points in four functionals and with spin–orbit coupling, in PySCF, 5 runs (2 to 12 atoms): 16 to 1,402 s each on 4 vCPUs (AMD EPYC, Intel Xeon).", "ωB97X-D3(BJ) relaxations of an anion, with its vibrations, and its single points in four functionals and with spin–orbit coupling, in PySCF, 5 runs (2 to 12 atoms): 16 to 2,766 s each on 4 vCPUs (AMD EPYC).", "CCSD(T) in a quadruple-zeta basis, in PySCF, 9 runs (2 to 9 atoms): 8 to 250 s each on 4 vCPUs (AMD EPYC, Intel Xeon).", "CCSD(T) in a quadruple-zeta basis, in PySCF, 6 runs (10 atoms): 525 to 1,164 s each on 8 vCPUs (AMD EPYC, Intel Xeon)."]}